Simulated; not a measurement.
{"formula": "BaSr4Pd", "space_group": "C2/c", "property": "Bader charges", "method": {"name": "r²SCAN, with Bader's analysis of the density", "program": "our DFT code", "known_error": "In our tests on over 100 crystals, our DFT code's and VASP's mean charges of an element differed by 0.01 e in the median, and by about 0.3 e at most, in perchlorates, where our DFT code's match a calculation with all the electrons."}, "notes": ["Sites are numbered by element in the order of the structure's list, and are given only where an element's atoms differ by 0.05 e or more.", "A Bader charge is not an oxidation state: in a salt it's usually smaller, and in an alloy it also counts how the atoms share the space.", "Our own script averages the atoms' charges, and gives any maximum of the density on a bond between two like atoms of a non-metal or metalloid to those atoms."], "caution": "Some of these results are doubtful; see the notes after them.", "structure": {"cell": {"a": 19.583, "b": 7.511, "c": 8.432, "beta": 106.61}, "sites": [["Ba", "4e", 0, 0.079, 0.25], ["Sr", "8f", 0.1041, 0.4149, 0.9543], ["Sr", "8f", 0.2034, 0.0752, 0.6591], ["Pd", "4c", 0.25, 0.25, 0]], "relaxed_in": "r²SCAN", "starting_structure": "a calculated one from the Alexandria database"}, "values": {"mean_charges_e": null}, "ground_state": {"method": "r²SCAN", "program": "our DFT code", "energy_above_hull_meV_per_atom": 11, "magnetic_order": "none", "kind_of_order_is_decided_in_this_method": false}, "notes_on_the_results": {"notes": ["A run for this analysis departs from the ground state's: a moment differs by 0.17 μB. So one of the two isn't converged, or they are in different states. For that reason its figures, which follow, don't count as the crystal's values.", "Bader charges, in e, as each element's mean: Ba +0.19, Sr +0.61 and Pd −2.62.", "Where an element's atoms differ, their charges by site are: Sr1 +0.34 and Sr2 +0.88.", "The atoms' regions have mean volumes, in Å³, of: Ba 60.2, Sr 43.7 and Pd 62.3.", "The remaining notes are on the crystal's structure and ground state.", "No moments are counted, by the atomic spheres and the net moment, but the run that gives the ground state's energy is spin-polarised, which the real crystal may not be. Its spin density's absolute value adds up to 0.36 μB per atom. Other results here may be for a state without spin. A rougher run with a net moment of 2 μB held in the primitive cell lay 6.9 meV per atom lower, so a state with moments probably lies lower."]}, "run_times": {"this_property": ["Our DFT code, r²SCAN single point with Bader charges (12 atoms, 200 k-points, spin-polarised): 3.1 min on 16 vCPUs (AMD EPYC)."]}}